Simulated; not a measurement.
{"formula": "BaCa3Au2", "space_group": "C2/m", "property": "plasma frequency and Fermi velocity", "method": {"name": "r²SCAN", "program": "The DFT code and BoltzTraP2 26.3.1", "known_error": "In our tests on 28 metals, its plasma frequencies missed the measured ones by 13% in the median and were mostly too high, most of all in the magnets Fe and FeSn, at 1.7 and 2.6 times the measured."}, "notes": ["BoltzTraP2 interpolated the bands from 1016 irreducible k-points. The sums over the Fermi surface are at 300 K, without spin–orbit coupling. The plasma frequency is Drude's, unscreened. All electrons are taken to have one mean free path λ, which isn't calculated. Correlations that make electrons heavier are left out."], "values": {"plasma_frequency_eV": 2.48, "rms_fermi_velocity_1e5_m_per_s": 3.35, "resistivity_times_mean_free_path_1e-16_ohm_m2": 29.8, "lowest_plasma_frequency_eV": 2.31, "highest_plasma_frequency_eV": 2.66, "resistivity_times_mean_free_path_along_best_axis_1e-16_ohm_m2": 26.3, "resistivity_times_mean_free_path_along_worst_axis_1e-16_ohm_m2": 33.3}, "structure": {"cell": {"a": 19.342, "b": 4.296, "c": 10.787, "beta": 114.82}, "sites": [["Ba", "4i", 0.1197, 0, 0.1583], ["Ca", "4i", 0.033, 0, 0.687], ["Ca", "4i", 0.3227, 0, 0.0909], ["Ca", "4i", 0.3368, 0, 0.461], ["Au", "4i", 0.2188, 0, 0.7644], ["Au", "4i", 0.4807, 0, 0.1226]], "relaxed_in": "r²SCAN", "starting_structure": "a calculated one from the Alexandria database"}, "ground_state": {"method": "r²SCAN", "program": "dft", "energy_above_hull_meV_per_atom": 65, "magnetic_order": "none"}, "notes_on_the_results": {"notes": ["The plasma frequency is 2.66 eV at 20° from the normal to the ab plane, 2.47 at 20° from a and 2.31 along b, with a root mean square of 2.48. On their own k-mesh, these sums have 0.71 states per eV and atom at the Fermi level.", "The resistivity times λ is 26.3 × 10⁻¹⁶ Ω m² at 5° from the normal to the ab plane, 30.8 along b and 33.3 at 5° from a, with a harmonic mean of 29.8."]}, "run_times": {"this_property": ["r²SCAN single point with band energies, 7 runs (12 atoms, 108 k-points): from 24 s (bands at 144 k-points) to 1.9 min (bands at 1,016 k-points) on 16 vCPUs (Intel Xeon), summing to 5.6 min.", "BoltzTraP2, band interpolation and Boltzmann transport, 4 runs (12 atoms, 8 bands): from 2 s (64 irreducible k-points) to 7 s (1,016 irreducible k-points) on 4 vCPUs (AMD EPYC), summing to 15 s.", "Together these used 90 vCPU-minutes."]}}